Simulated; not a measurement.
{"series": "Dopants on 1.56% of the Te sites of ZnTe (2.8×10²⁰ cm⁻³)", "what_changes": "the dopant", "about": "These values are gathered from the members' own records, and the series may have further members that aren't given here. A pair of members is compared in the methods that have both. The methods disagree on it if two put it in opposite orders, each by more than any stated margin, and it's otherwise too close to tell if one is within that margin. Signs are counted likewise. A percentage is null where the mean size is within the margin. Agreement between methods doesn't show that they're right.", "quantities": [{"quantity": "free electrons for each dopant, with holes negative", "methods_and_checks": ["Plane-wave PAW calculations in VASP 6.6.1 (our patched build) of ordered supercells with the undoped lattice, on r²SCAN's structures (with rVV10 in a layered host), with no spin–orbit coupling. Our own script unfolds their bands onto the host's."], "members": [{"member": "N", "note": "In TASK and LAK a band edge isn't well defined.", "r²SCAN": -1.0, "TASK": -1.0, "LAK": -1.0}, {"member": "P", "r²SCAN": -1.0, "TASK": -1.0, "LAK": -1.0}, {"member": "Cl", "note": "In r²SCAN, TASK and LAK its effect on the Fermi level is uncertain. In LAK a band edge isn't well defined.", "r²SCAN": 1.0, "TASK": 1.0, "LAK": 1.0}, {"member": "As", "r²SCAN": -1.0, "TASK": -1.0, "LAK": -1.0}, {"member": "Br", "note": "In r²SCAN, TASK and LAK its effect on the Fermi level is uncertain.", "r²SCAN": 1.0, "TASK": 1.0, "LAK": 1.0}, {"member": "Sb", "note": "In TASK and LAK its carriers are neither clearly free nor clearly bound. In TASK and LAK a band edge isn't well defined. In r²SCAN it mixes so much with the band that its mass is rough.", "r²SCAN": -1.0}, {"member": "I", "r²SCAN": 1.0, "TASK": 1.0, "LAK": 1.0}], "agreement": {"margin": 0.15, "all methods": {"on_each_member's_sign": {"agree": 6, "disagree": 0}, "on_each_pair's_order": {"agree": 9, "disagree": 0, "too_close_to_tell": 6}}, "TASK against r²SCAN": {"on_each_member's_sign": {"agree": 6, "disagree": 0}, "on_each_pair's_order": {"agree": 9, "disagree": 0, "too_close_to_tell": 6}, "mean_difference": 0.0, "mean_absolute_difference_as_percent_of_the_mean_size": 0.0, "mean_absolute_difference_in_changes_between_members_as_percent_of_their_mean_size": 0.0}, "LAK against r²SCAN": {"on_each_member's_sign": {"agree": 6, "disagree": 0}, "on_each_pair's_order": {"agree": 9, "disagree": 0, "too_close_to_tell": 6}, "mean_difference": 0.0, "mean_absolute_difference_as_percent_of_the_mean_size": 0.0, "mean_absolute_difference_in_changes_between_members_as_percent_of_their_mean_size": 0.0}}}, {"quantity": "the change in the gap between the host's band edges, at the undoped lattice, in eV", "methods_and_checks": ["Plane-wave PAW calculations in VASP 6.6.1 (our patched build) of ordered supercells with the undoped lattice, on r²SCAN's structures (with rVV10 in a layered host), with no spin–orbit coupling. Our own script unfolds their bands onto the host's. None of these functionals has the carriers' dynamical screening, which narrows a real doped crystal's gap, and only the hybrid has part of their exchange. The gap's narrowing by carriers missed our check: for Si in β-Ga₂O₃ and Zn in GaAs, HSE06 gave only about 12% of that inferred from measurements, and the meta-GGAs about 5%. For 11 isovalent dopants in tetrahedral hosts and In₂O₃, HSE06's change of gap, with the lattice free, always had the measured sign, and a median error of 0.02 eV, or 18% (15 to 34% in the meta-GGAs). It missed our check on the differences between one host's dopants. The array's shape matters. For 147 dopants in two shapes of cell, scaled to one concentration, r²SCAN's change of gap differed by a median of 0.012 eV (28% of it), and for one in ten by over 0.04 eV, or more than its own size. The edges are the host's own, at Γ and at Γ, and each is the mean of any states that the dopant splits, at one k-point of the cell. Its own states, a split-off one or another valley may lie further into the gap."], "members": [{"member": "N", "note": "In TASK and LAK a band edge isn't well defined.", "r²SCAN": -0.322}, {"member": "P", "r²SCAN": -0.022, "TASK": -0.022, "LAK": -0.023}, {"member": "Cl", "note": "In r²SCAN, TASK and LAK its effect on the Fermi level is uncertain. In LAK a band edge isn't well defined.", "r²SCAN": -0.18, "TASK": -0.212}, {"member": "As", "r²SCAN": -0.04, "TASK": -0.043, "LAK": -0.041}, {"member": "Br", "note": "In r²SCAN, TASK and LAK its effect on the Fermi level is uncertain.", "r²SCAN": -0.109, "TASK": -0.133, "LAK": -0.146}, {"member": "Sb", "note": "In TASK and LAK its carriers are neither clearly free nor clearly bound. In TASK and LAK a band edge isn't well defined. In r²SCAN it mixes so much with the band that its mass is rough.", "r²SCAN": -0.081}, {"member": "I", "r²SCAN": -0.014, "TASK": -0.02, "LAK": -0.021}], "agreement": {"margin": 0.01, "all methods": {"on_each_member's_sign": {"agree": 5, "disagree": 0}, "on_each_pair's_order": {"agree": 9, "disagree": 0, "too_close_to_tell": 1}}, "TASK against r²SCAN": {"on_each_member's_sign": {"agree": 5, "disagree": 0}, "on_each_pair's_order": {"agree": 9, "disagree": 0, "too_close_to_tell": 1}, "mean_difference": -0.013, "mean_absolute_difference_as_percent_of_the_mean_size": 17.8, "mean_absolute_difference_in_changes_between_members_as_percent_of_their_mean_size": 20.3}, "LAK against r²SCAN": {"on_each_member's_sign": {"agree": 4, "disagree": 0}, "on_each_pair's_order": {"agree": 5, "disagree": 0, "too_close_to_tell": 1}, "mean_difference": -0.0115, "mean_absolute_difference_as_percent_of_the_mean_size": 24.9, "mean_absolute_difference_in_changes_between_members_as_percent_of_their_mean_size": 37.6}}}, {"quantity": "the change in the gap once the lattice is free, in eV", "methods_and_checks": ["Plane-wave PAW calculations in VASP 6.6.1 (our patched build) of ordered supercells with the undoped lattice, on r²SCAN's structures (with rVV10 in a layered host), with no spin–orbit coupling. Our own script unfolds their bands onto the host's. None of these functionals has the carriers' dynamical screening, which narrows a real doped crystal's gap, and only the hybrid has part of their exchange. The gap's narrowing by carriers missed our check: for Si in β-Ga₂O₃ and Zn in GaAs, HSE06 gave only about 12% of that inferred from measurements, and the meta-GGAs about 5%. For 11 isovalent dopants in tetrahedral hosts and In₂O₃, HSE06's change of gap, with the lattice free, always had the measured sign, and a median error of 0.02 eV, or 18% (15 to 34% in the meta-GGAs). It missed our check on the differences between one host's dopants. The array's shape matters. For 147 dopants in two shapes of cell, scaled to one concentration, r²SCAN's change of gap differed by a median of 0.012 eV (28% of it), and for one in ten by over 0.04 eV, or more than its own size. The edges are the host's own, at Γ and at Γ, and each is the mean of any states that the dopant splits, at one k-point of the cell. Its own states, a split-off one or another valley may lie further into the gap. To that is added the undoped host's change of gap, in r²SCAN, under the strain that would free the doped cell."], "members": [{"member": "N", "note": "In TASK and LAK a band edge isn't well defined.", "r²SCAN": -0.256}, {"member": "P", "r²SCAN": 0.009, "TASK": 0.008, "LAK": 0.008}, {"member": "As", "r²SCAN": -0.018, "TASK": -0.022, "LAK": -0.02}, {"member": "Sb", "note": "In TASK and LAK its carriers are neither clearly free nor clearly bound. In TASK and LAK a band edge isn't well defined. In r²SCAN it mixes so much with the band that its mass is rough.", "r²SCAN": -0.079}], "agreement": {"margin": 0.01, "all methods": {"on_each_member's_sign": {"agree": 1, "disagree": 0, "too_close_to_tell": 1}, "on_each_pair's_order": {"agree": 1, "disagree": 0}}, "TASK against r²SCAN": {"on_each_member's_sign": {"agree": 1, "disagree": 0, "too_close_to_tell": 1}, "on_each_pair's_order": {"agree": 1, "disagree": 0}, "mean_difference": -0.0025, "mean_absolute_difference_as_percent_of_the_mean_size": 18.5, "mean_absolute_difference_in_changes_between_members_as_percent_of_their_mean_size": 11.1}, "LAK against r²SCAN": {"on_each_member's_sign": {"agree": 1, "disagree": 0, "too_close_to_tell": 1}, "on_each_pair's_order": {"agree": 1, "disagree": 0}, "mean_difference": -0.0015, "mean_absolute_difference_as_percent_of_the_mean_size": 11.1, "mean_absolute_difference_in_changes_between_members_as_percent_of_their_mean_size": 3.7}}}, {"quantity": "the Fermi level's depth into the valence band, in eV", "methods_and_checks": ["Plane-wave PAW calculations in VASP 6.6.1 (our patched build) of ordered supercells with the undoped lattice, on r²SCAN's structures (with rVV10 in a layered host), with no spin–orbit coupling. Our own script unfolds their bands onto the host's. The rise of the absorption edge, or of the Fermi level over the valence edge, missed our check: for 10 donors in oxides and GaN, HSE06's was always above the measured one, by a median of 0.24 eV, or 82%, and the meta-GGAs' by 0.23 to 0.29 eV. It had the right order in 39 of the 41 pairs of one lab's samples that differ by over 0.05 eV. Between two shapes of cell, for 120 donors and acceptors in r²SCAN, the dopant's effect on the Fermi level differed by a median of 0.006 eV (2% of its depth), and for one in ten by over 0.04 eV (9%). Its effect on the mass differed by under 4% of the mass for nine in ten."], "members": [{"member": "N", "note": "In TASK and LAK a band edge isn't well defined.", "r²SCAN": 0.094, "TASK": 0.097, "LAK": 0.095}, {"member": "P", "r²SCAN": 0.099, "TASK": 0.102, "LAK": 0.1}, {"member": "As", "r²SCAN": 0.098, "TASK": 0.1, "LAK": 0.098}, {"member": "Sb", "note": "In TASK and LAK its carriers are neither clearly free nor clearly bound. In TASK and LAK a band edge isn't well defined. In r²SCAN it mixes so much with the band that its mass is rough.", "r²SCAN": 0.089}], "agreement": {"margin": 0.03, "all methods": {"on_each_member's_sign": {"agree": 3, "disagree": 0}, "on_each_pair's_order": {"agree": 0, "disagree": 0, "too_close_to_tell": 3}}, "TASK against r²SCAN": {"on_each_member's_sign": {"agree": 3, "disagree": 0}, "on_each_pair's_order": {"agree": 0, "disagree": 0, "too_close_to_tell": 3}, "mean_difference": 0.00267, "mean_absolute_difference_as_percent_of_the_mean_size": 2.7, "mean_absolute_difference_in_changes_between_members_as_percent_of_their_mean_size": null}, "LAK against r²SCAN": {"on_each_member's_sign": {"agree": 3, "disagree": 0}, "on_each_pair's_order": {"agree": 0, "disagree": 0, "too_close_to_tell": 3}, "mean_difference": 0.000667, "mean_absolute_difference_as_percent_of_the_mean_size": 0.7, "mean_absolute_difference_in_changes_between_members_as_percent_of_their_mean_size": null}}}, {"quantity": "the holes' optical mass, in free electron masses", "methods_and_checks": ["Plane-wave PAW calculations in VASP 6.6.1 (our patched build) of ordered supercells with the undoped lattice, on r²SCAN's structures (with rVV10 in a layered host), with no spin–orbit coupling. Our own script unfolds their bands onto the host's. The masses missed our check against measured plasma energies: for 10 pairs of host and dopant, HSE06's median error was 32%, and the meta-GGAs' 19 to 34%. In HSE06, Mo in In₂O₃ got no mass, and counts as a miss. P in Ge was within 1%, Sn in In₂O₃ about 10% too light, C in GaAs 45% too heavy, and Nb in SrTiO₃ 65% too light. Two labs' masses for Al in ZnO themselves differ by a factor of 1.8. Between two shapes of cell, for 120 donors and acceptors in r²SCAN, the dopant's effect on the Fermi level differed by a median of 0.006 eV (2% of its depth), and for one in ten by over 0.04 eV (9%). Its effect on the mass differed by under 4% of the mass for nine in ten."], "members": [{"member": "N", "note": "In TASK and LAK a band edge isn't well defined.", "r²SCAN": 0.516, "TASK": 0.516, "LAK": 0.524}, {"member": "P", "r²SCAN": 0.509, "TASK": 0.509, "LAK": 0.517}, {"member": "As", "r²SCAN": 0.517, "TASK": 0.521, "LAK": 0.527}, {"member": "Sb", "note": "In TASK and LAK its carriers are neither clearly free nor clearly bound. In TASK and LAK a band edge isn't well defined. In r²SCAN it mixes so much with the band that its mass is rough.", "r²SCAN": 0.571}], "agreement": {"margin": 0.05, "all methods": {"on_each_member's_sign": {"agree": 3, "disagree": 0}, "on_each_pair's_order": {"agree": 0, "disagree": 0, "too_close_to_tell": 3}}, "TASK against r²SCAN": {"on_each_member's_sign": {"agree": 3, "disagree": 0}, "on_each_pair's_order": {"agree": 0, "disagree": 0, "too_close_to_tell": 3}, "mean_difference": 0.00133, "mean_absolute_difference_as_percent_of_the_mean_size": 0.3, "mean_absolute_difference_in_changes_between_members_as_percent_of_their_mean_size": null}, "LAK against r²SCAN": {"on_each_member's_sign": {"agree": 3, "disagree": 0}, "on_each_pair's_order": {"agree": 0, "disagree": 0, "too_close_to_tell": 3}, "mean_difference": 0.00867, "mean_absolute_difference_as_percent_of_the_mean_size": 1.7, "mean_absolute_difference_in_changes_between_members_as_percent_of_their_mean_size": null}}}, {"quantity": "the holes' optical mass over that of the undoped host's rigid bands with as many, less one, in %", "methods_and_checks": ["Plane-wave PAW calculations in VASP 6.6.1 (our patched build) of ordered supercells with the undoped lattice, on r²SCAN's structures (with rVV10 in a layered host), with no spin–orbit coupling. Our own script unfolds their bands onto the host's. Between two shapes of cell, for 120 donors and acceptors in r²SCAN, the dopant's effect on the Fermi level differed by a median of 0.006 eV (2% of its depth), and for one in ten by over 0.04 eV (9%). Its effect on the mass differed by under 4% of the mass for nine in ten."], "members": [{"member": "N", "note": "In TASK and LAK a band edge isn't well defined.", "r²SCAN": 4.0, "TASK": 4.0, "LAK": 4.0}, {"member": "P", "r²SCAN": 2.0, "TASK": 2.0, "LAK": 2.0}, {"member": "As", "r²SCAN": 4.0, "TASK": 5.0, "LAK": 4.0}, {"member": "Sb", "note": "In TASK and LAK its carriers are neither clearly free nor clearly bound. In TASK and LAK a band edge isn't well defined. In r²SCAN it mixes so much with the band that its mass is rough.", "r²SCAN": 15.0}], "agreement": {"margin": 8.0, "all methods": {"on_each_member's_sign": {"agree": 0, "disagree": 0, "too_close_to_tell": 3}, "on_each_pair's_order": {"agree": 0, "disagree": 0, "too_close_to_tell": 3}}, "TASK against r²SCAN": {"on_each_member's_sign": {"agree": 0, "disagree": 0, "too_close_to_tell": 3}, "on_each_pair's_order": {"agree": 0, "disagree": 0, "too_close_to_tell": 3}, "mean_difference": 0.333, "mean_absolute_difference_as_percent_of_the_mean_size": null, "mean_absolute_difference_in_changes_between_members_as_percent_of_their_mean_size": null}, "LAK against r²SCAN": {"on_each_member's_sign": {"agree": 0, "disagree": 0, "too_close_to_tell": 3}, "on_each_pair's_order": {"agree": 0, "disagree": 0, "too_close_to_tell": 3}, "mean_difference": 0.0, "mean_absolute_difference_as_percent_of_the_mean_size": null, "mean_absolute_difference_in_changes_between_members_as_percent_of_their_mean_size": null}}}, {"quantity": "the rise of the vertical absorption edge with holes, at the undoped lattice, in eV", "methods_and_checks": ["Plane-wave PAW calculations in VASP 6.6.1 (our patched build) of ordered supercells with the undoped lattice, on r²SCAN's structures (with rVV10 in a layered host), with no spin–orbit coupling. Our own script unfolds their bands onto the host's. None of these functionals has the carriers' dynamical screening, which narrows a real doped crystal's gap, and only the hybrid has part of their exchange. The rise of the absorption edge, or of the Fermi level over the valence edge, missed our check: for 10 donors in oxides and GaN, HSE06's was always above the measured one, by a median of 0.24 eV, or 82%, and the meta-GGAs' by 0.23 to 0.29 eV. It had the right order in 39 of the 41 pairs of one lab's samples that differ by over 0.05 eV."], "members": [{"member": "N", "note": "In TASK and LAK a band edge isn't well defined.", "r²SCAN": -0.15}, {"member": "P", "r²SCAN": 0.155, "TASK": 0.152, "LAK": 0.154}, {"member": "As", "r²SCAN": 0.136, "TASK": 0.129, "LAK": 0.134}, {"member": "Sb", "note": "In TASK and LAK its carriers are neither clearly free nor clearly bound. In TASK and LAK a band edge isn't well defined. In r²SCAN it mixes so much with the band that its mass is rough.", "r²SCAN": 0.086}], "agreement": {"margin": 0.03, "all methods": {"on_each_member's_sign": {"agree": 2, "disagree": 0}, "on_each_pair's_order": {"agree": 0, "disagree": 0, "too_close_to_tell": 1}}, "TASK against r²SCAN": {"on_each_member's_sign": {"agree": 2, "disagree": 0}, "on_each_pair's_order": {"agree": 0, "disagree": 0, "too_close_to_tell": 1}, "mean_difference": -0.005, "mean_absolute_difference_as_percent_of_the_mean_size": 3.4, "mean_absolute_difference_in_changes_between_members_as_percent_of_their_mean_size": null}, "LAK against r²SCAN": {"on_each_member's_sign": {"agree": 2, "disagree": 0}, "on_each_pair's_order": {"agree": 0, "disagree": 0, "too_close_to_tell": 1}, "mean_difference": -0.0015, "mean_absolute_difference_as_percent_of_the_mean_size": 1.0, "mean_absolute_difference_in_changes_between_members_as_percent_of_their_mean_size": null}}}, {"quantity": "the lattice's mean linear strain over the dopants' density, in Å³", "methods_and_checks": ["r²SCAN in VASP 6.6.1 (our patched build): the stress of an ordered supercell, relaxed at the undoped lattice, over the host's stiffness. Against measured lattices, for 17 dopants in Si, Ge, diamond, GaAs, GaSb and two oxides, the median error in the strain over the dopants' density was 0.25 Å³, or 9%, with every sign right, which passed our check. In those oxides, Nb's in SrTiO₃ was 1% too large, and Sn's in In₂O₃ 37% too small. It has no layered host."], "members": [{"member": "N", "note": "In TASK and LAK a band edge isn't well defined.", "r²SCAN": -15.42}, {"member": "P", "r²SCAN": -7.07}, {"member": "As", "r²SCAN": -5.01}, {"member": "Sb", "note": "In TASK and LAK its carriers are neither clearly free nor clearly bound. In TASK and LAK a band edge isn't well defined. In r²SCAN it mixes so much with the band that its mass is rough.", "r²SCAN": -0.6}]}, {"quantity": "the scattering potential for holes, in eV Å³", "methods_and_checks": ["Plane-wave PAW calculations in VASP 6.6.1 (our patched build) of ordered supercells with the undoped lattice, on r²SCAN's structures (with rVV10 in a layered host), with no spin–orbit coupling. Our own script unfolds their bands onto the host's. The array folds host states near the valence edge onto each other, and the dopant's self-consistent potential mixes them. The scattering potential is the root-mean-square matrix element between those that first become nearly level, about 0.14 eV from the edge and 0.45 Å⁻¹ apart, times the cell's volume. Where a second band is nearly level at the same wavevector, the mean includes the element with it too, which may be zero by symmetry. In the Born approximation the rate of scattering between them goes as its square. It isn't a mobility, and says nothing of scattering between other states. It's left out where the dopant mixes them strongly with further levels. It hasn't been checked against measurements."], "members": [{"member": "N", "note": "In TASK and LAK a band edge isn't well defined.", "r²SCAN": 6.0, "TASK": 5.0, "LAK": 6.0}, {"member": "P", "r²SCAN": 20.0, "TASK": 20.0, "LAK": 19.0}, {"member": "As", "r²SCAN": 30.0, "TASK": 29.0, "LAK": 29.0}], "agreement": {"margin": 10.0, "all methods": {"on_each_member's_sign": {"agree": 2, "disagree": 0, "too_close_to_tell": 1}, "on_each_pair's_order": {"agree": 2, "disagree": 0, "too_close_to_tell": 1}}, "TASK against r²SCAN": {"on_each_member's_sign": {"agree": 2, "disagree": 0, "too_close_to_tell": 1}, "on_each_pair's_order": {"agree": 2, "disagree": 0, "too_close_to_tell": 1}, "mean_difference": -0.667, "mean_absolute_difference_as_percent_of_the_mean_size": 3.6, "mean_absolute_difference_in_changes_between_members_as_percent_of_their_mean_size": 4.2}, "LAK against r²SCAN": {"on_each_member's_sign": {"agree": 2, "disagree": 0, "too_close_to_tell": 1}, "on_each_pair's_order": {"agree": 2, "disagree": 0, "too_close_to_tell": 1}, "mean_difference": -0.667, "mean_absolute_difference_as_percent_of_the_mean_size": 3.6, "mean_absolute_difference_in_changes_between_members_as_percent_of_their_mean_size": 4.2}}}, {"quantity": "the Fermi level's depth into the conduction band, in eV", "methods_and_checks": ["Plane-wave PAW calculations in VASP 6.6.1 (our patched build) of ordered supercells with the undoped lattice, on r²SCAN's structures (with rVV10 in a layered host), with no spin–orbit coupling. Our own script unfolds their bands onto the host's. The rise of the absorption edge, or of the Fermi level over the valence edge, missed our check: for 10 donors in oxides and GaN, HSE06's was always above the measured one, by a median of 0.24 eV, or 82%, and the meta-GGAs' by 0.23 to 0.29 eV. It had the right order in 39 of the 41 pairs of one lab's samples that differ by over 0.05 eV. Between two shapes of cell, for 120 donors and acceptors in r²SCAN, the dopant's effect on the Fermi level differed by a median of 0.006 eV (2% of its depth), and for one in ten by over 0.04 eV (9%). Its effect on the mass differed by under 4% of the mass for nine in ten."], "members": [{"member": "Cl", "note": "In r²SCAN, TASK and LAK its effect on the Fermi level is uncertain. In LAK a band edge isn't well defined.", "r²SCAN": 0.653, "TASK": 0.587}, {"member": "Br", "note": "In r²SCAN, TASK and LAK its effect on the Fermi level is uncertain.", "r²SCAN": 0.583, "TASK": 0.508, "LAK": 0.53}, {"member": "I", "r²SCAN": 0.49, "TASK": 0.395, "LAK": 0.404}], "agreement": {"margin": 0.03, "all methods": {"on_each_member's_sign": {"agree": 3, "disagree": 0}, "on_each_pair's_order": {"agree": 3, "disagree": 0}}, "TASK against r²SCAN": {"on_each_member's_sign": {"agree": 3, "disagree": 0}, "on_each_pair's_order": {"agree": 3, "disagree": 0}, "mean_difference": -0.0787, "mean_absolute_difference_as_percent_of_the_mean_size": 13.7, "mean_absolute_difference_in_changes_between_members_as_percent_of_their_mean_size": 17.8}, "LAK against r²SCAN": {"on_each_member's_sign": {"agree": 2, "disagree": 0}, "on_each_pair's_order": {"agree": 1, "disagree": 0}, "mean_difference": -0.0695, "mean_absolute_difference_as_percent_of_the_mean_size": 13.0, "mean_absolute_difference_in_changes_between_members_as_percent_of_their_mean_size": 35.5}}}, {"quantity": "the electrons' optical mass, in free electron masses", "methods_and_checks": ["Plane-wave PAW calculations in VASP 6.6.1 (our patched build) of ordered supercells with the undoped lattice, on r²SCAN's structures (with rVV10 in a layered host), with no spin–orbit coupling. Our own script unfolds their bands onto the host's. The masses missed our check against measured plasma energies: for 10 pairs of host and dopant, HSE06's median error was 32%, and the meta-GGAs' 19 to 34%. In HSE06, Mo in In₂O₃ got no mass, and counts as a miss. P in Ge was within 1%, Sn in In₂O₃ about 10% too light, C in GaAs 45% too heavy, and Nb in SrTiO₃ 65% too light. Two labs' masses for Al in ZnO themselves differ by a factor of 1.8. Between two shapes of cell, for 120 donors and acceptors in r²SCAN, the dopant's effect on the Fermi level differed by a median of 0.006 eV (2% of its depth), and for one in ten by over 0.04 eV (9%). Its effect on the mass differed by under 4% of the mass for nine in ten."], "members": [{"member": "Cl", "note": "In r²SCAN, TASK and LAK its effect on the Fermi level is uncertain. In LAK a band edge isn't well defined.", "r²SCAN": 0.234, "TASK": 0.253, "LAK": 0.236}, {"member": "Br", "note": "In r²SCAN, TASK and LAK its effect on the Fermi level is uncertain.", "r²SCAN": 0.233, "TASK": 0.252, "LAK": 0.236}, {"member": "I", "r²SCAN": 0.236, "TASK": 0.255, "LAK": 0.238}], "agreement": {"margin": 0.02, "all methods": {"on_each_member's_sign": {"agree": 3, "disagree": 0}, "on_each_pair's_order": {"agree": 0, "disagree": 0, "too_close_to_tell": 3}}, "TASK against r²SCAN": {"on_each_member's_sign": {"agree": 3, "disagree": 0}, "on_each_pair's_order": {"agree": 0, "disagree": 0, "too_close_to_tell": 3}, "mean_difference": 0.019, "mean_absolute_difference_as_percent_of_the_mean_size": 8.1, "mean_absolute_difference_in_changes_between_members_as_percent_of_their_mean_size": null}, "LAK against r²SCAN": {"on_each_member's_sign": {"agree": 3, "disagree": 0}, "on_each_pair's_order": {"agree": 0, "disagree": 0, "too_close_to_tell": 3}, "mean_difference": 0.00233, "mean_absolute_difference_as_percent_of_the_mean_size": 1.0, "mean_absolute_difference_in_changes_between_members_as_percent_of_their_mean_size": null}}}, {"quantity": "the electrons' optical mass over that of the undoped host's rigid bands with as many, less one, in %", "methods_and_checks": ["Plane-wave PAW calculations in VASP 6.6.1 (our patched build) of ordered supercells with the undoped lattice, on r²SCAN's structures (with rVV10 in a layered host), with no spin–orbit coupling. Our own script unfolds their bands onto the host's. Between two shapes of cell, for 120 donors and acceptors in r²SCAN, the dopant's effect on the Fermi level differed by a median of 0.006 eV (2% of its depth), and for one in ten by over 0.04 eV (9%). Its effect on the mass differed by under 4% of the mass for nine in ten."], "members": [{"member": "Cl", "note": "In r²SCAN, TASK and LAK its effect on the Fermi level is uncertain. In LAK a band edge isn't well defined.", "r²SCAN": 2.0, "TASK": 2.0, "LAK": 1.0}, {"member": "Br", "note": "In r²SCAN, TASK and LAK its effect on the Fermi level is uncertain.", "r²SCAN": 1.0, "TASK": 1.0, "LAK": 2.0}, {"member": "I", "r²SCAN": 3.0, "TASK": 2.0, "LAK": 2.0}], "agreement": {"margin": 8.0, "all methods": {"on_each_member's_sign": {"agree": 0, "disagree": 0, "too_close_to_tell": 3}, "on_each_pair's_order": {"agree": 0, "disagree": 0, "too_close_to_tell": 3}}, "TASK against r²SCAN": {"on_each_member's_sign": {"agree": 0, "disagree": 0, "too_close_to_tell": 3}, "on_each_pair's_order": {"agree": 0, "disagree": 0, "too_close_to_tell": 3}, "mean_difference": -0.333, "mean_absolute_difference_as_percent_of_the_mean_size": null, "mean_absolute_difference_in_changes_between_members_as_percent_of_their_mean_size": null}, "LAK against r²SCAN": {"on_each_member's_sign": {"agree": 0, "disagree": 0, "too_close_to_tell": 3}, "on_each_pair's_order": {"agree": 0, "disagree": 0, "too_close_to_tell": 3}, "mean_difference": -0.333, "mean_absolute_difference_as_percent_of_the_mean_size": null, "mean_absolute_difference_in_changes_between_members_as_percent_of_their_mean_size": null}}}, {"quantity": "the rise of the vertical absorption edge with electrons, at the undoped lattice, in eV", "methods_and_checks": ["Plane-wave PAW calculations in VASP 6.6.1 (our patched build) of ordered supercells with the undoped lattice, on r²SCAN's structures (with rVV10 in a layered host), with no spin–orbit coupling. Our own script unfolds their bands onto the host's. None of these functionals has the carriers' dynamical screening, which narrows a real doped crystal's gap, and only the hybrid has part of their exchange. The rise of the absorption edge, or of the Fermi level over the valence edge, missed our check: for 10 donors in oxides and GaN, HSE06's was always above the measured one, by a median of 0.24 eV, or 82%, and the meta-GGAs' by 0.23 to 0.29 eV. It had the right order in 39 of the 41 pairs of one lab's samples that differ by over 0.05 eV."], "members": [{"member": "Cl", "note": "In r²SCAN, TASK and LAK its effect on the Fermi level is uncertain. In LAK a band edge isn't well defined.", "r²SCAN": 0.506, "TASK": 0.407, "LAK": 0.408}, {"member": "Br", "note": "In r²SCAN, TASK and LAK its effect on the Fermi level is uncertain.", "r²SCAN": 0.506, "TASK": 0.407, "LAK": 0.411}, {"member": "I", "r²SCAN": 0.508, "TASK": 0.407, "LAK": 0.411}], "agreement": {"margin": 0.03, "all methods": {"on_each_member's_sign": {"agree": 3, "disagree": 0}, "on_each_pair's_order": {"agree": 0, "disagree": 0, "too_close_to_tell": 3}}, "TASK against r²SCAN": {"on_each_member's_sign": {"agree": 3, "disagree": 0}, "on_each_pair's_order": {"agree": 0, "disagree": 0, "too_close_to_tell": 3}, "mean_difference": -0.0997, "mean_absolute_difference_as_percent_of_the_mean_size": 19.7, "mean_absolute_difference_in_changes_between_members_as_percent_of_their_mean_size": null}, "LAK against r²SCAN": {"on_each_member's_sign": {"agree": 3, "disagree": 0}, "on_each_pair's_order": {"agree": 0, "disagree": 0, "too_close_to_tell": 3}, "mean_difference": -0.0967, "mean_absolute_difference_as_percent_of_the_mean_size": 19.1, "mean_absolute_difference_in_changes_between_members_as_percent_of_their_mean_size": null}}}]}